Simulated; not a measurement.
{"formula": "Y6GeSi2Te3", "space_group": "C2/m", "property": "relaxed structure and formation energy", "method": {"name": "r²SCAN+rVV10", "program": "dft"}, "notes": ["A learned potential took the relaxation's first steps, and DFT finished it. No distortion of lower symmetry was looked for, except any that an order of spins or orbitals brings, so the crystal may be unstable against one.", "The values with spin–orbit coupling rest on a further run, with no atom moved. All the others leave it out.", "The hull is built from a list of measured and predicted phases of these elements, in the same method. Most of those were relaxed by a learned potential and then loosely by DFT, which in a few left the potential's cell as it was.", "In our tests the cohesive energies of 22 transition metals missed by 0.4 eV per atom on average, and a compound carries its elements' errors in proportion.", "The states at the Fermi level are averaged over about 0.1 eV.", "A label such as Y1 counts that element's sites, in the structure's order.", "Our list of phases has no other structure of this formula, so none was compared."], "structure": {"cell": {"a": 7.314, "b": 12.669, "c": 7.484, "beta": 109}, "sites": [["Y", "4i", 0.2612, 0, 0.7812], ["Y", "8j", 0.24, 0.167, 0.2189], ["Ge", "2a", 0, 0, 0], ["Si", "4g", 0, 0.3333, 0], ["Te", "2d", 0, 0.5, 0.5], ["Te", "4h", 0, 0.1665, 0.5]], "relaxed_in": "r²SCAN+rVV10", "before_relaxation": {"source": "a calculated one from the Alexandria database", "space_group": "C2/m", "cell": {"a": 7.329, "b": 12.693, "c": 7.522, "beta": 108.95}, "sites": [["Y", "4i", 0.2619, 0, 0.7811], ["Y", "8j", 0.2406, 0.1675, 0.2192], ["Ge", "2a", 0, 0, 0], ["Si", "4g", 0, 0.3333, 0], ["Te", "2d", 0, 0.5, 0.5], ["Te", "4h", 0, 0.1663, 0.5]]}}, "values": {"formation_energy_eV_per_atom": -1.35, "energy_above_hull_meV_per_atom": 11, "cohesive_energy_eV_per_atom": 5.29, "band_gap_eV": 0.0, "states_at_fermi_level_per_eV_per_atom": 0.11, "unenhanced_sommerfeld_coefficient_mJ_per_K2_per_mol_of_atoms": 0.27, "density_g_per_cm3": 5.29, "volume_Å3_per_atom": 27.32, "magnetic_order": "none", "formation_energy_with_spin_orbit_eV_per_atom": -1.346, "band_gap_with_spin_orbit_eV": 0.0, "states_at_fermi_level_with_spin_orbit_per_eV_per_atom": 0.11, "dimensions_of_bonding": 3, "is_polar": false, "nearest_neighbours_Å": {"Y–Ge": 2.89, "Y–Si": 2.89, "Y–Te": 3.14}, "neighbours": {"Y1": "2 Si at 2.89 Å, 1 Ge at 2.89 Å and 3 Te (1 at 3.14 and 2 at 3.15 Å)", "Y2": "2 Si at 2.89 Å, 1 Ge at 2.89 Å and 3 Te (1 at 3.14 and 2 at 3.15 Å)", "Ge": "6 Y at 2.89 Å [octahedron, angles 86 to 94°]", "Si": "6 Y at 2.89 Å [octahedron, angles 86 to 94°]", "Te1": "6 Y (2 at 3.14 and 4 at 3.15 Å) [TeY₆ octahedron, angles 84 to 96°]", "Te2": "6 Y (2 at 3.14 and 4 at 3.15 Å) [TeY₆ octahedron, angles 84 to 96°]"}, "shortest_distances_of_other_pairs_Å": {"Y–Y": 3.93}, "lowest_mixture_of_other_formulas": [{"formula": "Y3SiTe2", "space_group": "Fddd", "share_of_atoms": 0.5, "formation_energy_eV_per_atom": -1.46, "structure_is_by_analogy": true}, {"formula": "Y2GeTe", "space_group": "R-3m", "share_of_atoms": 0.333, "formation_energy_eV_per_atom": -1.43, "structure_is_from": "Alexandria"}, {"formula": "YSi", "space_group": "Cmcm", "share_of_atoms": 0.167, "formation_energy_eV_per_atom": -0.925, "structure_is_from": "the Materials Project"}], "energy_above_that_mixture_meV_per_atom": 11}, "notes_on_the_results": {"notes": ["Through its 3 Te, each Y shares edges with 3 Y, and corners with 9 Y (Y–Te–Y 84 to 180°). That count leaves out Ge and Si.", "The formation energy is relative to hcp Y (ferromagnetic in r²SCAN+rVV10, unlike the real metal; the moments lower that metal by about 40 meV per Y atom), diamond Ge, diamond Si and trigonal Te.", "No lower state came from starting with parallel spins."], "on_the_method": {"known_error": "On compounds with a large volume per atom in our tests, it missed measured formation enthalpies by 0.06 eV per atom and volumes by 1.7% on average. Its competing phases and elements may have used any of our builds. Put on one zero, their energies agreed within 0.13 meV per atom in nine of ten, but about one magnetic run in fifty ended in another state."}}, "run_times": {"relaxation_and_ground_state": ["The learned potential PET-MAD, first guess at the structure, which DFT may not use (12 atoms): 15 s on 4 vCPUs (AMD EPYC).", "r²SCAN+rVV10 single point (12 atoms, 3×3×3 k-mesh, spin-polarised): 17 s on 4 vCPUs (AMD EPYC).", "r²SCAN+rVV10 single point, 4 runs (12 atoms): from 7 s (108 k-points, light settings) to 16 s (288 k-points) on 16 vCPUs (AMD EPYC), summing to 43 s.", "r²SCAN+rVV10 relaxation (12 atoms, 5×5×5 k-mesh, 5 steps): 16 s on 16 vCPUs (AMD EPYC).", "r²SCAN+rVV10 single point with band energies (12 atoms, 135 k-points, bands at 209 k-points): 19 s on 16 vCPUs (AMD EPYC).", "r²SCAN+rVV10 single point with density of states (12 atoms, 4×4×4 k-mesh, 8×8×8 k-mesh for the density of states): 13 s on 16 vCPUs (AMD EPYC).", "r²SCAN+rVV10+SOC single point with density of states (12 atoms, 4×4×4 k-mesh, 8×8×8 k-mesh for the density of states): 45 s on 16 vCPUs (AMD EPYC).", "Together these used 38 vCPU-minutes."]}}